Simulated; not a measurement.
{"series": "On the fivefold site of the (01-12) face of a trifluoride of corner-sharing octahedra, HBr hands one Br to a metal atom, and leaves with one of the surface's halogen atoms", "what_changes": "the compound", "about": "These values are gathered from the members' own records, and the series may have further members that aren't given here. A pair of members is compared in the methods that have both. The methods disagree on it if two put it in opposite orders, each by more than any stated margin, and it's otherwise too close to tell if one is within that margin. Signs are counted likewise. A percentage is null where the mean size is within the margin. Agreement between methods doesn't show that they're right.", "quantities": [{"quantity": "the largest rise on the whole way from the reactants to the products, any desorption included, in eV", "methods_and_checks": ["A model of a step in thermal atomic layer etching. Materials and reagents are varied systematically, so this pair needn't be a known or workable etch. A star marks what is bound to the surface. Each gas is the one written molecule, though some would condense or form dimers, as those of Al and Ga do strongly. Plane-wave PAW DFT on slabs in the DFT code, with no zero-point terms. A learned potential proposed the structures, r²SCAN+rVV10 converged them, and any other method is a single point on those. This sort missed our check against the temperatures at which chlorosilanes begin to exchange Cl for F on fluoride powders, which tests only an order. Over 14 cases, the path's highest point over the free reagent in r²SCAN+rVV10 put 16 of 22 like pairs (73%) in the measured order, where the mark was 75% and chance gives 50%. No other reagent or sort of surface was tested. Si(CH₃)₄, which doesn't react, lay above SiCl₄ on 5 of the 5 fluorides that have both values, where the mark was 5 of 6. No single step's measured barrier was found. RPBE has no dispersion term, so can put a state that dispersion binds, as it does a large adsorbed molecule, far too high. The methods' agreement is therefore also counted without it. A search with twice the effort and another seed led DFT to a highest saddle or a product over 0.1 eV lower in 8 of 28 repeated cases (by up to 1.19 eV), and to another sort of outcome in 3. On bare oxides alone, it found a lower one in 4 of 7. "], "members": [{"member": "AlF₃", "note": "F* + HBr → Br* + HF. H goes to a terminal F that isn't bonded to that Al atom. Once the gas had left, the ligand moved to another atom. The path was followed only to where the leaving halogen is still bonded to the surface, so a saddle may follow, and the rise may be larger. In r²SCAN+rVV10 it is the leaving molecule's desorption (with any later settling of the surface), after the exchange, from the most strongly bound state that a separate search found, into which no path was calculated. Along the path alone it's 1.40 eV. No saddle was found on its path. Its own record lists a doubt.", "r²SCAN+rVV10": 1.67, "HSE06-D3(BJ)": 1.45, "rev-vdW-DF2": 1.44, "RPBE": 0.93, "ωB97M-V": 1.51}, {"member": "GaF₃", "note": "F* + HBr → Br* + HF. H goes to a terminal F that isn't bonded to that Ga atom. The H–F bond is already made at the path's start, and its forming may have a barrier. In r²SCAN+rVV10 this path's own products lie 0.1 eV above the saddle. Its own record lists a doubt. Its path starts with one bond already parted, for which no saddle was located.", "r²SCAN+rVV10": 1.44, "HSE06-D3(BJ)": 1.21, "rev-vdW-DF2": 1.19, "RPBE": 0.67, "ωB97M-V": 1.29}], "agreement": {"margin": 0.03, "all methods but RPBE": {"on_each_member's_sign": {"agree": 2, "disagree": 0}, "on_each_pair's_order": {"agree": 1, "disagree": 0}}, "all methods": {"on_each_member's_sign": {"agree": 2, "disagree": 0}, "on_each_pair's_order": {"agree": 1, "disagree": 0}}, "HSE06-D3(BJ) against r²SCAN+rVV10": {"on_each_member's_sign": {"agree": 2, "disagree": 0}, "on_each_pair's_order": {"agree": 1, "disagree": 0}, "mean_difference": -0.225, "mean_absolute_difference_as_percent_of_the_mean_size": 14.5, "mean_absolute_difference_in_changes_between_members_as_percent_of_their_mean_size": 4.3}, "rev-vdW-DF2 against r²SCAN+rVV10": {"on_each_member's_sign": {"agree": 2, "disagree": 0}, "on_each_pair's_order": {"agree": 1, "disagree": 0}, "mean_difference": -0.24, "mean_absolute_difference_as_percent_of_the_mean_size": 15.4, "mean_absolute_difference_in_changes_between_members_as_percent_of_their_mean_size": 8.7}, "ωB97M-V against r²SCAN+rVV10": {"on_each_member's_sign": {"agree": 2, "disagree": 0}, "on_each_pair's_order": {"agree": 1, "disagree": 0}, "mean_difference": -0.155, "mean_absolute_difference_as_percent_of_the_mean_size": 10.0, "mean_absolute_difference_in_changes_between_members_as_percent_of_their_mean_size": 4.3}, "RPBE against r²SCAN+rVV10": {"on_each_member's_sign": {"agree": 2, "disagree": 0}, "on_each_pair's_order": {"agree": 1, "disagree": 0}, "mean_difference": -0.755, "mean_absolute_difference_as_percent_of_the_mean_size": 48.6, "mean_absolute_difference_in_changes_between_members_as_percent_of_their_mean_size": 13.0}}}, {"quantity": "the reaction energy, in eV", "methods_and_checks": ["A model of a step in thermal atomic layer etching. Materials and reagents are varied systematically, so this pair needn't be a known or workable etch. A star marks what is bound to the surface. Each gas is the one written molecule, though some would condense or form dimers, as those of Al and Ga do strongly. Plane-wave PAW DFT on slabs in the DFT code, with no zero-point terms. A learned potential proposed the structures, r²SCAN+rVV10 converged them, and any other method is a single point on those. This sort missed our check against the temperatures at which chlorosilanes begin to exchange Cl for F on fluoride powders, which tests only an order. Over 14 cases, the path's highest point over the free reagent in r²SCAN+rVV10 put 16 of 22 like pairs (73%) in the measured order, where the mark was 75% and chance gives 50%. No other reagent or sort of surface was tested. Si(CH₃)₄, which doesn't react, lay above SiCl₄ on 5 of the 5 fluorides that have both values, where the mark was 5 of 6. No single step's measured barrier was found. RPBE has no dispersion term, so can put a state that dispersion binds, as it does a large adsorbed molecule, far too high. The methods' agreement is therefore also counted without it. A search with twice the effort and another seed led DFT to a highest saddle or a product over 0.1 eV lower in 8 of 28 repeated cases (by up to 1.19 eV), and to another sort of outcome in 3. On bare oxides alone, it found a lower one in 4 of 7. "], "members": [{"member": "AlF₃", "note": "F* + HBr → Br* + HF. Once the gas had left, the ligand moved to another atom. A first search with the ligand held on the reacting atom put it 0.7 eV higher in r²SCAN+rVV10. Its own record lists a doubt.", "r²SCAN+rVV10": 0.38, "HSE06-D3(BJ)": 0.24, "rev-vdW-DF2": 0.38, "RPBE": 0.48, "ωB97M-V": 0.33}, {"member": "GaF₃", "note": "F* + HBr → Br* + HF. Its own record lists a doubt.", "r²SCAN+rVV10": -0.24, "HSE06-D3(BJ)": -0.32, "rev-vdW-DF2": -0.26, "RPBE": 0.02, "ωB97M-V": -0.26}], "agreement": {"margin": 0.03, "all methods but RPBE": {"on_each_member's_sign": {"agree": 2, "disagree": 0}, "on_each_pair's_order": {"agree": 1, "disagree": 0}}, "all methods": {"on_each_member's_sign": {"agree": 1, "disagree": 0, "too_close_to_tell": 1}, "on_each_pair's_order": {"agree": 1, "disagree": 0}}, "HSE06-D3(BJ) against r²SCAN+rVV10": {"on_each_member's_sign": {"agree": 2, "disagree": 0}, "on_each_pair's_order": {"agree": 1, "disagree": 0}, "mean_difference": -0.11, "mean_absolute_difference_as_percent_of_the_mean_size": 35.5, "mean_absolute_difference_in_changes_between_members_as_percent_of_their_mean_size": 9.7}, "rev-vdW-DF2 against r²SCAN+rVV10": {"on_each_member's_sign": {"agree": 2, "disagree": 0}, "on_each_pair's_order": {"agree": 1, "disagree": 0}, "mean_difference": -0.01, "mean_absolute_difference_as_percent_of_the_mean_size": 3.2, "mean_absolute_difference_in_changes_between_members_as_percent_of_their_mean_size": 3.2}, "ωB97M-V against r²SCAN+rVV10": {"on_each_member's_sign": {"agree": 2, "disagree": 0}, "on_each_pair's_order": {"agree": 1, "disagree": 0}, "mean_difference": -0.035, "mean_absolute_difference_as_percent_of_the_mean_size": 11.3, "mean_absolute_difference_in_changes_between_members_as_percent_of_their_mean_size": 4.8}, "RPBE against r²SCAN+rVV10": {"on_each_member's_sign": {"agree": 1, "disagree": 0, "too_close_to_tell": 1}, "on_each_pair's_order": {"agree": 1, "disagree": 0}, "mean_difference": 0.18, "mean_absolute_difference_as_percent_of_the_mean_size": 58.1, "mean_absolute_difference_in_changes_between_members_as_percent_of_their_mean_size": 25.8}}}]}